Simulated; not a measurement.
{"formula": "Ag6CrSiO8", "space_group": "I4_1/amd", "property": "Bader charges", "method": {"name": "r²SCAN, with Bader's analysis of the density", "program": "our DFT code", "known_error": "In our tests on over 100 crystals, our DFT code's and VASP's mean charges of an element differed by 0.01 e in the median, and by about 0.3 e at most, in perchlorates, where our DFT code's match a calculation with all the electrons."}, "notes": ["Sites are numbered by element in the order of the structure's list, and are given only where an element's atoms differ by 0.05 e or more.", "A Bader charge is not an oxidation state: in a salt it's usually smaller, and in an alloy it also counts how the atoms share the space.", "Our own script averages the atoms' charges, and gives any maximum of the density on a bond between two like atoms of a non-metal or metalloid to those atoms.", "Electrons between the atoms, as in an electride, count as an atom's unless the density has a maximum there."], "caution": "The crystal's structure or ground state is in some doubt; see the notes after the results.", "values": {"mean_charges_e": {"Ag": 0.65, "Cr": 2.14, "Si": 3.29, "O": -1.16}, "charges_of_unlike_sites_e": {"O1": -0.93, "O2": -1.39}, "mean_basin_volumes_Å3": {"Ag": 17.8, "Cr": 7.0, "Si": 2.8, "O": 12.9}}, "structure": {"origin_choice": 2, "cell": {"a": 6.952, "c": 18.215}, "sites": [["Ag", "8e", 0, 0.25, 0.1386], ["Ag", "16f", 0.2927, 0, 0], ["Cr", "4a", 0, 0.75, 0.125], ["Si", "4b", 0, 0.25, 0.375], ["O", "16h", 0, 0.0544, 0.9261], ["O", "16h", 0, 0.0562, 0.3234]], "relaxed_in": "r²SCAN", "starting_structure": "a calculated one from the Materials Project"}, "ground_state": {"method": "r²SCAN", "program": "our DFT code", "energy_above_hull_meV_per_atom": 0, "magnetic_order": "none"}, "notes_on_the_results": {"notes": ["The remaining notes are on the crystal's structure and ground state.", "The ground state's bands, in r²SCAN, touch or overlap only slightly, and that functional can close a real gap."]}, "run_times": {"this_property": ["Our DFT code, r²SCAN single point with Bader charges (32 atoms, 200 k-points): 22 s on 16 vCPUs (AMD EPYC)."]}}